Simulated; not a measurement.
{"formula": "KInPaCl6", "space_group": "P-31c", "property": "band gap", "method": {"name": "HSE06, without phonons or spin–orbit coupling", "program": "dft", "known_error": "We have no test on such magnets, and in our tests on four magnetic dioxides of actinides HSE06 missed the measured gap by 0.3 eV on average."}, "notes": ["Spin–orbit coupling, which is left out, splits a partly filled f shell, and may change this gap markedly.", "The remaining notes are on the crystal's structure and ground state.", "Few compounds of Pa have been made, so a missing competing phase is likelier than usual.", "A partly filled 5f shell has several states in r²SCAN, and a calculation can end in one that is up to 0.1 eV per atom above the lowest, with another gap and another ranking of the magnetic orders.", "r²SCAN puts the filled 5f levels of protactinium too high and the empty ones too low, so the real gap may be much wider than r²SCAN's, as it was by 1.5 to 2 eV in our tests of three dioxides.", "r²SCAN+rVV10 can choose the wrong magnetic order, or give one to a crystal that really has none."], "caution": "The crystal's structure or ground state is in some doubt; see the notes after the results.", "structure": {"cell": {"a": 7.672, "c": 11.839}, "sites": [["K", "2c", "1/3", "2/3", 0.25], ["In", "2b", 0, 0, 0], ["Pa", "2d", "2/3", "1/3", 0.25], ["Cl", "12i", 0.0451, 0.3827, 0.6241]], "relaxed_in": "r²SCAN+rVV10", "starting_structure": "a calculated one from the Alexandria database"}, "values": {"band_gap_eV": 3.37, "gap_type": "direct", "valence_top_at": "M", "conduction_bottom_at": "M", "least_direct_gap_eV": 3.37, "band_gap_with_spin_orbit_eV": null}, "ground_state": {"method": "r²SCAN+rVV10", "program": "dft", "energy_above_hull_meV_per_atom": 32, "band_gap_eV": 1.29, "band_gap_with_spin_orbit_eV": 1.02, "magnetic_order": "ferromagnetic", "kind_of_order_is_decided_in_this_method": false}, "notes_on_the_results": {"notes": ["Both edges belong to the majority spin.", "The valence bands are as high at Γ, to within 0.01 eV.", "HSE06 with spin–orbit coupling isn't set up here for magnets. The change that the coupling makes in r²SCAN+rVV10 would leave a gap of 3.10 eV, but what it does to this partly filled shell there needn't hold in HSE06.", "The remaining notes are on the crystal's structure and ground state.", "The ground state's moments on protactinium are the spins alone, without the orbital moments that spin–orbit coupling brings. The real moments on protactinium, and their order, may be quite different, or they may vanish.", "The magnetic order is undecided, since the lowest states are too close to rank with confidence. The spins lie 7.4 Å or more apart and hardly couple, so they would be paramagnetic at all but the lowest temperatures."]}, "run_times": {"this_property": ["HSE06 single point with band energies (18 atoms, 18 k-points, bands at 3 k-points, spin-polarised): 5.2 min on 16 vCPUs (Intel Xeon).", "HSE06 single point with band energies (18 atoms, 18 k-points, bands at 3 k-points, spin-polarised): 2.8 min on 32 vCPUs (AMD EPYC).", "PBEsol+U single point, 2 runs (18 atoms, 2×2×2 k-mesh, spin-polarised): 20 to 22 s each on 4 vCPUs.", "PBEsol+U search for the lowest filling of the orbitals (18 atoms, 2×2×2 k-mesh, spin-polarised, light settings): 19 s on 4 vCPUs (AMD EPYC).", "Together these used 2.9 vCPU-hours."]}}